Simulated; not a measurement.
{"formula": "Tl3Mg2F7", "space_group": "I4/mmm", "property": "relaxed structure and formation energy", "method": {"name": "r²SCAN", "program": "our DFT code", "known_error": "On oxides and halides in our tests, it missed measured formation enthalpies by 0.07 eV per atom and volumes by 1% on average. Its competing phases and elements may have used any of our builds. Put on one zero, their energies agreed within 0.13 meV per atom in nine of ten, but about one magnetic run in fifty ended in another state."}, "notes": ["A learned potential took the relaxation's first steps, and DFT finished it. No distortion of lower symmetry was looked for, except any that an order of spins or orbitals brings, so the crystal may be unstable against one.", "The values with spin–orbit coupling rest on a further run, with no atom moved. All the others leave it out. In our tests on six compounds, our DFT code and VASP differed by 0.01 eV per atom on average in the coupling's effect on the formation energy.", "The hull is built from a list of measured and predicted phases of these elements, in the same method. Most of those were relaxed by a learned potential and then loosely by DFT, which in a few left the potential's cell as it was.", "Without spin–orbit coupling, which lowers free atoms of Tl, Pb, Bi and Po, the cohesive energy is too high.", "A label such as Tl1 counts that element's sites, in the structure's order.", "The formation energy is relative to hcp Tl, hcp Mg and F₂ molecules.", "Without spin–orbit coupling, the gap in r²SCAN of a halide of Tl or Pb is typically about 10% too narrow.", "With spin–orbit coupling a gap in r²SCAN is usually too narrow, so it needn't be nearer the real one than the gap without."], "structure": {"cell": {"a": 4.036, "c": 22.397}, "sites": [["Tl", "2a", 0, 0, 0], ["Tl", "4e", 0, 0, 0.1873], ["Mg", "4e", 0, 0, 0.4084], ["F", "2b", 0, 0, 0.5], ["F", "4e", 0, 0, 0.3204], ["F", "8g", 0, 0.5, 0.0926]], "relaxed_in": "r²SCAN", "before_relaxation": {"source": "a calculated one, made by putting other elements into a structure from the Materials Project or the Crystallography Open Database and relaxing it with the learned potential PET-OMat", "space_group": "I4/mmm", "cell": {"a": 4.109, "c": 22.787}, "sites": [["Tl", "2a", 0, 0, 0], ["Tl", "4e", 0, 0, 0.1863], ["Mg", "4e", 0, 0, 0.4085], ["F", "2b", 0, 0, 0.5], ["F", "4e", 0, 0, 0.3205], ["F", "8g", 0, 0.5, 0.0922]]}}, "values": {"formation_energy_eV_per_atom": -2.876, "energy_above_hull_meV_per_atom": 0, "cohesive_energy_eV_per_atom": 4.19, "band_gap_eV": 4.02, "gap_is_direct": false, "least_direct_gap_eV": 4.04, "density_g_per_cm3": 7.24, "volume_Å3_per_atom": 15.2, "magnetic_order": "none", "formation_energy_with_spin_orbit_eV_per_atom": -2.827, "band_gap_with_spin_orbit_eV": 3.79, "least_direct_gap_with_spin_orbit_eV": 3.81, "dimensions_of_bonding": 3, "is_polar": false, "nearest_neighbours_Å": {"Mg–F": 1.97, "Tl–F": 2.85}, "neighbours": {"Tl1": "12 F (4 at 2.85 and 8 at 2.89 Å) [TlF₁₂ cuboctahedron]", "Tl2": "9 F (4 at 2.86, 4 at 2.93 and 1 at 2.98 Å)", "Mg": "6 F (1 at 1.97, 4 at 2.02 and 1 at 2.05 Å) [MgF₆ octahedron]", "F1": "2 Mg at 2.05 Å (180° apart) and 4 Tl at 2.85 Å", "F2": "1 Mg at 1.97 Å and 5 Tl (4 at 2.86 and 1 at 2.98 Å)", "F3": "2 Mg at 2.02 Å (179° apart) and 4 Tl (2 at 2.89 and 2 at 2.93 Å)"}, "shortest_distances_of_other_pairs_Å": {"Tl–Mg": 3.51}, "lowest_mixture_of_other_formulas": [{"formula": "Tl2MgF4", "space_group": "I4/mmm", "share_of_atoms": 0.583, "formation_energy_eV_per_atom": -2.738, "structure_is_from": "OQMD"}, {"formula": "TlMgF3", "space_group": "Pm-3m", "share_of_atoms": 0.417, "formation_energy_eV_per_atom": -3.069, "structure_is_from": "the Materials Project"}], "energy_above_that_mixture_meV_per_atom": 0}, "notes_on_the_results": {"notes": ["Through its 12 F, Tl1 shares faces with 6 Tl and 8 Mg, and corners with 12 Tl. Through its 9 F, Tl2 shares faces with 5 Tl and 4 Mg, edges with 4 Tl, and corners with 8 Tl and 1 Mg. Through its 6 F, Mg shares faces with 8 Tl, and corners with 1 Tl and 5 Mg (Mg–F–Mg 179 to 180°).", "Another structure of this formula, one from Alexandria in space group Cmmm, lies 8 meV per atom above the crystal.", "No moments survive from a start with parallel spins.", "The band gap is indirect, from the zone-boundary point k = (0.5, 0, 0.5) to a point near k = (0.46, 0, 0.92). At their nearest, the two edges' k-points lie 0.13 Å⁻¹ apart. The least direct gap lies at a point near k = (0.47, 0, 0.97). Here k is in the reciprocal axes of the conventional cell."]}, "run_times": {"relaxation_and_ground_state": ["The learned potential PET-MAD, first guess at the structure, which DFT may not use (12 atoms): 10 s on 4 vCPUs (Intel Xeon).", "Our DFT code, r²SCAN single point, 2 runs (12 atoms, 49 k-points): 5 s and 15 s (spin-polarised) on 4 vCPUs (Intel Xeon).", "Our DFT code, r²SCAN relaxation, 2 runs (12 atoms): 8 s (243 k-points, 2 steps) and 23 s (49 k-points, 5 steps) on 4 vCPUs (AMD EPYC).", "Our DFT code, r²SCAN single point with band energies, 4 runs (12 atoms, 49 k-points): from 6 s (bands at 30 k-points) to 10 s (bands at 36 k-points) on 4 vCPUs, summing to 31 s.", "Our DFT code, r²SCAN+SOC single point with band energies (12 atoms, 49 k-points, bands at 9 k-points): 15 s on 4 vCPUs (Intel Xeon 6975P-C).", "Our DFT code, r²SCAN+SOC single point with band energies (12 atoms, 49 k-points, with a search for the band edges over many further k-points): 9 s on 16 vCPUs (AMD EPYC).", "Together these used 9.5 vCPU-minutes."]}}